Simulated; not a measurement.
{"material": "amorphous Hf₇₀Ba₁₈Ti₁₂ oxide", "nominal_atomic_percent": {"Ba": 6.38, "Hf": 24.82, "O": 64.54, "Ti": 4.26}, "how_its_cells_were_made": "The learned potential PET-MAD-S 1.6 cooled 6 melts of about 100 atoms (starting temperature 4300 to 4500 K) at 95 to 99 K/ps, with its pressure corrected to DFT's, to 45% of their starting temperature, and then to 300 K in a few ps. VASP, in r²SCAN+rVV10 without spin, then relaxed each glass's atoms and volume at 0 K. Springs kept the hot anions from pairing. So fast a quench leaves more disorder than a real glass has, and the composition may really crystallise or unmix.", "cell": "Number 5 of 6. One cell's values scatter about the glass's.", "atoms_in_the_cell": {"Ba": 7, "Hf": 25, "O": 65, "Ti": 4}, "structure": {"method": "A learned potential's quench, last relaxed in r²SCAN+rVV10 by our DFT code.", "cubic_cell_side_angstrom": 11.211, "positions_angstrom": {"Ba": [[3.14, 1.23, 5.02], [9.04, 4.09, 9.02], [10.92, 10.48, 10.83], [7.68, 1.41, 0.3], [7.73, 1.7, 4.54], [10.2, 6.72, 0.47], [0.07, 2.94, 1.6]], "Hf": [[5.95, 10.13, 8.18], [10.61, 6.4, 6.79], [10.97, 7.77, 3.87], [1.78, 4.72, 4.18], [5.06, 5.31, 9.87], [3.73, 4.69, 6.77], [8.04, 9.22, 2.49], [0.18, 2.68, 6.21], [4.43, 2.67, 2.06], [2.05, 9.58, 2.46], [3.77, 0.64, 10.94], [3.15, 7.99, 7.16], [5.0, 7.07, 4.24], [8.19, 5.93, 4.41], [5.52, 1.96, 8.29], [5.68, 7.35, 1.2], [1.13, 5.36, 8.99], [5.13, 10.68, 2.5], [2.62, 11.15, 8.15], [8.62, 9.11, 6.1], [2.47, 6.34, 1.12], [8.73, 0.82, 8.18], [6.7, 6.99, 7.56], [7.49, 4.72, 1.72], [0.17, 10.46, 6.06]], "O": [[2.89, 2.18, 0.69], [4.17, 7.07, 10.8], [6.74, 5.39, 8.75], [10.08, 9.28, 2.5], [0.24, 3.48, 4.38], [4.04, 6.83, 2.39], [1.09, 3.65, 10.21], [0.33, 0.87, 4.78], [9.55, 2.08, 6.77], [3.0, 1.72, 9.25], [5.24, 0.32, 9.6], [9.28, 5.26, 5.91], [10.57, 6.28, 8.82], [0.62, 6.26, 4.98], [8.65, 7.37, 7.2], [9.66, 6.43, 3.05], [7.35, 2.27, 8.92], [0.1, 4.29, 7.46], [3.45, 10.44, 1.12], [7.68, 7.83, 0.96], [7.66, 10.54, 9.27], [9.48, 10.55, 4.81], [5.35, 9.21, 0.33], [6.52, 8.26, 9.17], [4.56, 6.49, 7.74], [3.15, 3.34, 3.38], [7.11, 10.9, 2.96], [2.43, 10.47, 10.06], [1.76, 6.58, 7.44], [3.64, 5.64, 4.98], [9.63, 1.13, 2.54], [8.31, 8.15, 4.35], [6.26, 3.27, 1.72], [5.0, 3.26, 9.87], [4.31, 0.3, 7.22], [8.08, 4.14, 3.56], [6.66, 9.01, 6.65], [6.42, 6.35, 5.56], [10.62, 8.33, 5.92], [0.84, 9.62, 4.22], [1.4, 5.07, 2.23], [3.99, 9.15, 8.63], [9.78, 1.26, 9.78], [1.12, 0.91, 7.16], [6.58, 6.21, 2.88], [6.26, 5.62, 0.25], [8.31, 10.23, 0.65], [5.02, 3.25, 6.81], [9.03, 4.26, 0.57], [2.22, 3.61, 6.08], [6.84, 0.55, 7.15], [5.84, 8.66, 2.92], [1.8, 9.6, 7.05], [3.13, 4.65, 8.82], [9.78, 10.41, 7.36], [4.08, 8.27, 5.5], [5.01, 1.32, 3.45], [3.53, 10.21, 3.61], [0.85, 11.12, 1.98], [3.57, 4.65, 0.33], [9.44, 8.54, 10.09], [1.32, 6.31, 10.71], [5.24, 0.97, 1.02], [2.27, 8.44, 0.58], [1.26, 7.63, 2.55]], "Ti": [[3.66, 8.94, 10.73], [2.85, 3.35, 10.32], [7.85, 9.04, 10.49], [10.64, 11.12, 3.3]]}}, "density": {"method": "The volume that VASP's r²SCAN+rVV10 gave after the learned potential's quench.", "known_error": "It was 4% from the measured density (root mean square) in 45 oxide glasses and dense films.", "g_per_cm3": 7.84}, "thermal_conductivity": {"method": "Calculated by the harmonic theory of Allen and Feldman, in r²SCAN+rVV10 without spin, by our plane-wave PAW DFT code. That relaxed the cell's atoms again at its volume, to 0.003 eV/Å, and found its force constants by perturbation theory, at 500 eV and Γ. They were interpolated to 4×4×4 wavevectors, with the long-ranged forces of the Born charges. A mode's diffusivity sums its couplings to the others by the heat flux, and we gave that sum's delta function a Gaussian's standard deviation of 1 meV, which is four spacings of the lower half of the modes. The modes have Bose–Einstein statistics, and the structure is frozen at every temperature. Anharmonicity, the long free paths of sound waves, any electrons' heat and a film's interfaces are left out.", "known_error": "It usually reads low, and it failed its check on films. For about 55 bulk oxide glasses at room temperature, it gave a median 0.8 of the measured value, and 0.65 to 1.1 for eight in ten. About a quarter of those were measured as diffusivities, which we multiplied by our own heat capacities. For 19 oxide and nitride films the median was 0.8 too, but that range was 0.5 to 1.6, and it predicted the changes between one laboratory's films no better than assuming none. In–Zn and In–Ga–Zn oxides read 0.45 to 0.75, and no oxide of Hf or Zr could be checked. Other temperatures are nearly unchecked, and the cold values can be much lower still, as Si₃N₄'s was at 100 K.", "at_300_k_w_per_m_k": 0.654, "along_x_y_and_z_at_300_k_w_per_m_k": [0.627, 0.675, 0.66], "by_temperature_w_per_m_k": {"100 K": 0.342, "150 K": 0.456, "200 K": 0.544, "250 K": 0.608, "300 K": 0.654, "400 K": 0.711, "500 K": 0.743, "600 K": 0.762}}, "dielectric_response": {"method": "Perturbation theory in r²SCAN+rVV10 by our DFT code, on a shifted 2×2×2 mesh, with the ions' part from the harmonic modes at Γ. One soft mode can dominate that part in a cell.", "known_error": "These weren't themselves checked against measurements. In 356 oxide cells both constants were a median 2% above those of a method in VASP, whose static constant erred by about 25% against measured oxides. That one was 1.6 to 1.8 times too high for five of nine films with much La or Zr, and only 0.4 to 0.6 of the four highest measured constants, those of Nb₂O₅, SrTa₂O₆, LaLuO₃ and a bismuth borate.", "electronic_dielectric_constant": 4.08, "static_dielectric_constant": 18.9, "mean_born_charges_e": {"Ba": 2.85, "Hf": 4.8, "O": -2.42, "Ti": 4.31}}, "run_times": ["r²SCAN+rVV10 relaxation, perturbation theory with a field and Allen–Feldman sums in our DFT code (101 atoms): 930 s on 16 vCPUs (AMD EPYC)."]}